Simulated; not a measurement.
{"formula": "Li2Ba3Cd2As4", "space_group": "P-3m1", "property": "effective masses", "method": {"name": "r²SCAN+rVV10 without spin–orbit coupling or phonons, as the bare bands' conductivity masses, averaged over each edge's carriers at 300 K", "program": "The DFT code and BoltzTraP2 26.3.1", "known_error": "In our tests against HSE06 with spin–orbit coupling, r²SCAN's mean masses were 8% off for the electrons of 12 semiconductors and 13% off for the holes of nine, which were mostly too light."}, "notes": ["A carrier's mass is the harmonic mean over directions.", "The distance to the next band is the least at one k-point, among the states within 0.1 eV of the edge.", "Spin–orbit coupling splits a degenerate valence top, and can make the holes' density-of-states mass lighter."], "caution": "The crystal's structure or ground state is in some doubt; see the notes after the results.", "structure": {"cell": {"a": 4.563, "c": 16.489}, "sites": [["Li", "2d", "1/3", "2/3", 0.1346], ["Ba", "1a", 0, 0, 0], ["Ba", "2c", 0, 0, 0.2691], ["Cd", "2d", "1/3", "2/3", 0.5605], ["As", "2d", "1/3", "2/3", 0.3902], ["As", "2d", "1/3", "2/3", 0.8658]], "relaxed_in": "r²SCAN+rVV10", "starting_structure": "a calculated one from the Alexandria database"}, "values": {"electron_mass_mₑ": 0.17, "electron_masses_by_direction_mₑ": {"in the ab plane": 0.11, "along c": 18}, "electron_density_of_states_mass_mₑ": 0.36, "effective_density_of_conduction_states_at_300_K_per_cm3": 5.4e+18, "conduction_bottom_at": "A", "distance_to_the_next_conduction_band_eV": 0.27, "hole_mass_mₑ": 0.5, "hole_masses_by_direction_mₑ": {"in the ab plane": 0.44, "along c": 0.71}, "hole_density_of_states_mass_mₑ": 0.79, "effective_density_of_valence_states_at_300_K_per_cm3": 1.8e+19, "valence_top_at": "Γ", "distance_to_the_next_valence_band_eV": 0.0}, "ground_state": {"method": "r²SCAN+rVV10", "program": "dft", "energy_above_hull_meV_per_atom": 28, "magnetic_order": "none"}, "notes_on_the_results": {"notes": ["Two bands meet at the valence top, to within 5 meV.", "The remaining notes are on the crystal's structure and ground state.", "At its size, the gap in r²SCAN+rVV10 is typically 20 to 40% too narrow, by our tests, and can be under half the real one."]}, "run_times": {"this_property": ["r²SCAN+rVV10 single point with band energies (11 atoms, 98 k-points, bands at 27 k-points): 27 s on 4 vCPUs (Intel Xeon).", "r²SCAN+rVV10 single point with band energies, 5 runs (11 atoms, 98 k-points): from 15 s (bands at 70 k-points) to 33 s (bands at 320 k-points) on 16 vCPUs (Intel Xeon), summing to 1.8 min.", "BoltzTraP2, band interpolation and Boltzmann transport (11 atoms, 7 bands, 308 irreducible k-points): 7 s on 4 vCPUs (AMD EPYC).", "Together these used 31 vCPU-minutes."]}}